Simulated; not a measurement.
{"fragment": "CH3", "formula": "CH3", "covered_by": "CH3O*, 12 in the cell, or 7.8 a nm²", "face": "NbSi₂(10-12)", "about": "Part of a network of reactions for the thermal atomic layer deposition of NbSi2 on itself. The slab was cut from the crystal at rev-vdW-DF2's lattice (a = 4.810, c = 6.607 Å), and is 7.6 Å thick, with its lowest 52% of atoms held and Si outermost. In rev-vdW-DF2 it had the lowest surface energy, by only 1 to 3%, of 24 endings of 6 low-index faces that aren't polar, each in its smallest cell, at chemical potentials midway between those of the film's equilibria with its two neighbouring solids. In rev-vdW-DF2's tests of this slab with Cl, CO and an adatom, a finer k-mesh than the energies' moved an energy of adsorption by up to 0.006 eV (0.5%), a wider cell (where the site was the same) by 0.01 eV (1.0%), and more held layers by 0.03 eV (2.5%), where the percentages are of those energies' mean size.", "method": "Plane-wave PAW DFT in our DFT code. rev-vdW-DF2 made the structures and vibrations, from starts that learned potentials proposed, and r²SCAN+rVV10, optB88-vdW and RPBE are single points on those structures. optB88-vdW is close kin to rev-vdW-DF2, so their agreement shows little. RPBE has no dispersion, so it binds large fragments too weakly, to the slab and to each other. A star marks what is adsorbed. Energies are electronic, with no zero-point energy unless they say so. PET-MAD ran with D3 dispersion. The slab is Nb27Si60, with its lowest 45 atoms held, in a cell of 1.53 nm² by 25 Å, with a dipole correction. Its k-mesh is 2×2 shifted for structures and 3×3 shifted for energies, which are extrapolated from a Gaussian smearing of 0.2 eV. Each energy had a search for lower electronic states. rev-vdW-DF2's also tested for a magnet, and the other methods have spin only where it found one. In a bond or a structure the slab's atoms are marked (s) and the layer's (l), and z is from the slab's highest atom under the layer alone. Atoms count as bonded within 1.22 times the sum of their covalent radii plus 0.1 Å, and hollows of different stacking aren't told apart. Wavenumbers are with the slab held still, so by the reduced mass the stretch of a bond to one of its atoms is too low, by up to about half where that atom is much the lighter. The layer is held still too, so the stretch of a heavy atom's bond to one of its light atoms can be several times too low. The layer's copies are spectators, and whatever the equation names is added to them. Every structure has that same count, which stay whole on the slab but are arranged anew, and its energy is taken against the layer alone, as its own search arranged it, which needn't be the lowest way. What is added can squeeze the spectators into the rest of a small cell, which can cost more than on a wide face at this coverage. Only a metal atom that is added, bare or in a complex, may bond to spectators, and not if one of its ligands is their like. Any other bond to one counts as another species, and so as another step. Whether such a layer would form, or last at a process's temperature, isn't tested here.", "the_layer_alone_in_rev-vdW-DF2": {"copies_by_their_bonds": {"O to 1 Nb and 1 Si": 9, "O to 1 Si": 3}, "it_rebuilds_the_face": "It moves atoms of the slab by up to about 1.1 Å."}, "known_errors": ["Against 9 binding energies of H, O and small molecules on Ru, Rh and Ir, derived from measurements, the mean absolute error was 0.33 eV (29% of the mean size) in rev-vdW-DF2, 0.49 (43%) in r²SCAN+rVV10, 0.33 (29%) in optB88-vdW and 0.29 (25%) in RPBE. In rev-vdW-DF2, all of them were too strong. RPBE's error is mostly that of NH₃ and two alkanes, which it binds too weakly or not at all. In rev-vdW-DF2, 7 differences between them of over 0.2 eV (0.61 on average) were 25% off, and 100% had the right sign. So rev-vdW-DF2 missed our pass mark (0.2 eV and 25%, with differences under 50% off and 85% right in sign). Trends between faces are barely tested. No measured case had a halogen, a precursor or a large ligand, or was on Mo or a compound.", "That check is of clean faces. Among spectators only two values were checked, water's binding among O on Ru and CO's barrier to burning among O on Rh (with 0.44 of a layer, against the measured 0.5), and the mean absolute error was 0.18 eV (20% of the mean size) in rev-vdW-DF2, 0.33 (37%) in r²SCAN+rVV10, 0.18 (21%) in optB88-vdW and 0.27 (30%) in RPBE. These are too few for a pass.", "A lower arrangement may exist. A fragment that is no step's reactant has seldom had such a start.", "Of 161 random states and tops on covered faces, a search twice as long from another seed found one lower by over 0.1 eV for 29 (18%), by 1.12 eV at most, and only a higher one for 25. It found one for 1 of the 2 that had none.", "In 14 random cases with no spin in the narrower cells, VASP's r²SCAN+rVV10 gave the saddles' heights over their two ends within 0.008 eV of this program's on average (1.0% of their mean size), and 0.04 eV at worst."], "search": "The learned potential PET-MAD relaxed 118 starts, and then 64 changes to the lowest. Some were set aside, as a spectator broke up (9 starts); one of the slab's atoms left its site (2 starts). Another learned potential relaxed the lowest again. DFT relaxed 4 of the proposed structures.", "reaction": "CH3(g) → CH3*", "its_energy_eV": {"covered": {"rev-vdW-DF2": -1.69, "r²SCAN+rVV10": -1.61, "optB88-vdW": -1.73, "RPBE": -0.86, "range": "0.87 eV, 59% of their mean size (0.12 eV without RPBE)", "signs": "agree"}, "clean": {"rev-vdW-DF2": -2.55, "r²SCAN+rVV10": -2.52, "optB88-vdW": -2.48, "RPBE": -2.03}}, "rise_from_the_clean_face_eV": {"rev-vdW-DF2": 0.86, "r²SCAN+rVV10": 0.91, "optB88-vdW": 0.75, "RPBE": 1.17, "range": "0.42 eV, 46% of their mean size (0.16 eV without RPBE)", "signs": "agree"}, "in_rev-vdW-DF2": {"bonded": "C to 1 Si", "bonded_on_the_clean_face": "C to 1 Nb and 1 Si; H to 1 Nb", "bonds_to_the_slab_Å": {"C1–Si(s)": [1.91]}, "own_bonds_Å": {"C1–H2": 1.1, "C1–H3": 1.09, "C1–H4": 1.1}, "bader_charge_e": -0.65, "bader_charges_e": {"C1": -0.67, "H2": 0.01, "H3": -0.01, "H4": 0.01}, "work_function_eV": {"the_layer_alone": 2.75, "with_it": 2.77}, "to_the_nearest_spectators_Å": ["H3–H(l) 2.21", "H4–H(l) 2.22", "H4–O(l) 2.40"], "structure_Å": "C1 0.00 0.00 0.98; H2 -1.09 -0.08 1.11; H3 0.45 -0.95 1.26; H4 0.38 0.80 1.63; Si(s) 0.37 0.43 -0.84; H(l) -0.29 -2.96 1.83; H(l) 2.25 1.98 1.89; O(l) -1.07 2.72 1.53"}, "notes_on_the_results": {"doubts": ["CH3*, with the layer, moves an atom of the slab by about 1.16 Å, so it doesn't simply lie on the face as that was cut."]}, "run_times": ["a search for a fragment's layers with the learned potential PET-MAD (197 atoms): 9,747 s on 16 vCPUs (AMD EPYC).", "anneals by molecular dynamics, and relaxations with a learned potential, and not DFT (147 atoms): 68 s on one shared H100.", "relaxations with a learned potential, and not DFT, 2 runs (147 to 151 atoms): 2 s each on one shared H100.", "rev-vdW-DF2 relaxation of a slab in our DFT code, 9 runs (147 to 151 atoms): 158 to 563 s each on 16 vCPUs (AMD EPYC, Intel Xeon).", "rev-vdW-DF2 single point on a slab in our DFT code, with a search for lower electronic states, 3 runs (147 to 151 atoms): 52 to 472 s each on 16 vCPUs (AMD EPYC, Intel Xeon).", "a search for a fragment's poses with the learned potential PET-MAD (91 atoms): 229 s on 16 vCPUs (Intel Xeon).", "a search for a fragment's poses among spectators with the learned potential PET-MAD (151 atoms): 1,099 s on 16 vCPUs (AMD EPYC).", "r²SCAN+rVV10 single point on a slab in our DFT code, with a search for lower electronic states, 2 runs (147 to 151 atoms): 302 to 360 s each on 16 vCPUs (AMD EPYC, Intel Xeon).", "optB88-vdW single point on a slab in our DFT code, with a search for lower electronic states, 2 runs (147 to 151 atoms): 86 to 141 s each on 16 vCPUs (AMD EPYC, Intel Xeon).", "RPBE single point on a slab in our DFT code, with a search for lower electronic states, 2 runs (147 to 151 atoms): 70 to 86 s each on 16 vCPUs (AMD EPYC, Intel Xeon).", "rev-vdW-DF2 force constants of an adsorbate by finite differences in our DFT code (151 atoms): 635 s on 16 vCPUs (Intel Xeon)."]}